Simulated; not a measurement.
{"formula": "Sr3Ir2Ge4", "space_group": "C2/m", "property": "orbital make-up of the electronic states", "method": {"name": "r²SCAN, with Löwdin's projections of the states", "program": "our DFT code", "known_error": "In our tests on 61 crystals, our DFT code and VASP agreed within 0.05 eV on a centre and 1 point on a share nine times in ten, but another choice of orbitals often changes a share by 10 to 60% of itself, and typically moves a centre by 0.1 eV, or by 0.3 for an early metal's d and 0.7 for a metal's p."}, "notes": ["Our DFT code projects the states on free atoms' orbitals, made orthogonal by Löwdin's method, and our own script averages over energy, so counts and shares are approximate.", "A shell's centre is the mean energy of the middle 80% of its filled states, over all its element's atoms, and its marks are the means around their 10% and 90% points. Its count includes its share of the bonds, so a formally empty shell has one too.", "Energies are from the Fermi level, and states are counted down to −12 eV, or −17 for Ge 4s and Ge 4p. A shell may have gaps between its marks, so its centre is a mean and needn't be a level. Weight in a distant band can pull a mark far out, and the centre too.", "Densities of states are of both spins, and are converged to about 5%, except beside narrow peaks and in dips. Those at the Fermi level are averaged over about 0.1 eV, so beside a steep edge they take in its tail.", "The rest of the states lies in shells that aren't named, such as most elements' outer s, or in no orbital, as between the atoms. Most metals' empty p shells aren't projected on, so their neighbours' counts and shares take in part of that weight.", "The empty d shell of Sr is projected on for the shares, and not for the counts.", "The d shell of Sr is wide enough to take in part of the neighbours' states, so its weight at the Fermi level can be too high.", "These states are calculated without spin–orbit coupling, which would split Ir 5d."], "structure": {"cell": {"a": 11.791, "b": 4.372, "c": 8.461, "beta": 107.23}, "sites": [["Sr", "2a", 0, 0, 0], ["Sr", "4i", 0.3948, 0, 0.3097], ["Ir", "4i", 0.2987, 0, 0.6392], ["Ge", "4i", 0.1186, 0, 0.3982], ["Ge", "4i", 0.2769, 0, 0.9186]], "relaxed_in": "r²SCAN", "starting_structure": "a calculated one from the Alexandria database"}, "values": {"filled_shells": {"Ir 5d": {"electrons_per_atom": 8.2, "centre_eV": -2.91, "lower_mark_eV": -5.0, "upper_mark_eV": -1.1}, "Ge 4s": {"electrons_per_atom": 1.6, "centre_eV": -8.68, "lower_mark_eV": -10.2, "upper_mark_eV": -3.7}, "Ge 4p": {"electrons_per_atom": 3.2, "centre_eV": -2.84, "lower_mark_eV": -5.4, "upper_mark_eV": -0.6}}, "states_at_the_fermi_level_per_eV_per_atom": 0.51, "mean_states_per_eV_per_atom_in_ranges_from_the_fermi_level": {"−1.5 to 0 eV": 0.54, "−0.3 to 0 eV": 0.49, "0 to 0.3 eV": 0.4, "0 to 1.5 eV": 0.44}, "shares_at_the_fermi_level_percent": {"Ge 4p": 35, "Sr 4d": 32, "Ir 5d": 24, "Ge 4s": 3, "the rest": 6}, "states_at_the_fermi_level_per_eV_per_atom_of_its_element": {"Sr 4d": 0.49, "Ir 5d": 0.55, "Ge 4s": 0.033, "Ge 4p": 0.4}}, "ground_state": {"method": "r²SCAN", "program": "our DFT code", "energy_above_hull_meV_per_atom": 58, "magnetic_order": "none"}, "notes_on_the_results": {"notes": ["Within 1.5 eV of the Fermi level the density of states, per eV and atom and averaged over about 0.1 eV, is highest (0.82) at −1.20 eV. It stays above half of that from −1.88 to −0.83 eV, which reaches beyond those 1.5 eV. Within 1.5 eV of the Fermi level it is lowest (0.34) at +0.70 eV."]}, "run_times": {"this_property": ["Our DFT code, r²SCAN single point with density of states, 2 runs (9 atoms, 405 k-points, 2,048-point k-mesh for the density of states): 52 to 56 s each on 16 vCPUs (AMD EPYC).", "Of these, the runs added for the analysis of the shells (methods run: r²SCAN) used 15 vCPU-minutes.", "Of these, the runs added for the analysis of the Fermi level (methods run: r²SCAN) used 14 vCPU-minutes.", "A calculation may also rest on runs that weren't added for it."]}}